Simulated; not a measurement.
{"formula": "BaSm2ZnO5", "space_group": "Pnma", "property": "relaxed structure and ground state", "method": {"name": "revPBE+D3", "program": "our DFT code", "in_general": "The crystal is relaxed with density functional theory in our DFT code, a plane-wave PAW code, using revPBE+D3, with spin. That is revPBE, a GGA functional, with the D3(BJ) correction for dispersion forces. DFT starts from a learned potential's guess (PET-MAD or PET-OMat) where that lies near the starting structure, and from the starting structure too where the guess goes far. A few collinear magnetic orders are tried wherever a moment survives, and the relaxation keeps the starting symmetry unless such an order lowers it. All this is at 0 K, for perfectly ordered crystals, without zero-point energy, spin–orbit coupling or a Hubbard U.", "caveats": ["Holding 4f in the core can leave false steps in formation energy against La and Lu, which keep it in the valence. We haven't measured them in revPBE+D3. A frozen 4f shell overstates the lanthanides' contraction. In our r²SCAN tests against measured cells, insulators' volumes were typically 2% too large with Pr or Nd and 1 to 2% too small with Dy to Tm, against 0.5% too large with Y, La or Lu.", "Our PAW files hold the 4f electrons of Sm in the core, as those of a trivalent ion, so its 4f moments and levels are left out unless a method treats that shell by name."]}, "notes": ["Sm is calculated as trivalent, with its 4f electrons held in the core, so their moment and levels are left out. Its PAW file is pslibrary's, regenerated by Quantum ESPRESSO 7.5's atomic code with an added f projector that was set by agreement with VASP.", "Holding 4f in the core can leave false steps in formation energy against La and Lu, which keep it in the valence. We haven't measured them in revPBE+D3. A frozen 4f shell overstates the lanthanides' contraction. In our r²SCAN tests against measured cells, insulators' volumes were typically 2% too large with Pr or Nd and 1 to 2% too small with Dy to Tm, against 0.5% too large with Y, La or Lu."], "structure": {"cell": {"a": 12.566, "b": 5.816, "c": 7.215}, "sites": [["Ba", "4c", 0.0983, 0.25, 0.0783], ["Sm", "4c", 0.2072, 0.25, 0.6192], ["Sm", "4c", 0.4252, 0.25, 0.8993], ["Zn", "4c", 0.3493, 0.25, 0.3085], ["O", "4c", 0.4024, 0.25, 0.5684], ["O", "8d", 0.0647, 0.5056, 0.669], ["O", "8d", 0.2239, 0.0041, 0.3538]], "relaxed_in": "revPBE+D3", "starting_structure": "a measured one from the Crystallography Open Database", "before_relaxation": {"space_group": "Pnma", "cell": {"a": 12.588, "b": 5.812, "c": 7.204}, "sites": [["Ba", "4c", 0.0988, 0.25, 0.0754], ["Sm", "4c", 0.208, 0.25, 0.6186], ["Sm", "4c", 0.425, 0.25, 0.8965], ["Zn", "4c", 0.3501, 0.25, 0.311], ["O", "4c", 0.4004, 0.25, 0.5663], ["O", "8d", 0.0708, 0.5226, 0.6692], ["O", "8d", 0.2174, 0.002, 0.3566]]}}, "values": {"volume_Å3_per_atom": 14.65, "density_g_per_cm3": 7.35, "formation_energy_eV_per_atom": -2.808, "band_gap_eV": 3.1, "least_direct_gap_eV": 3.1, "magnetic_order_without_4f_moments": "none"}, "measured": ["Measured at an unlisted temperature: a = 12.588 Å, b = 5.812 Å and c = 7.204 Å (Kaduk et al., Journal of Research of the National Institute of Standards and Technology, 1999; COD 1521347). The relaxed volume is 0.1% larger. In the measured cell, the relaxed fractional coordinates put every atom within 0.13 Å of its measured place."], "notes_on_the_results": {"notes": ["Relaxed BaSm₂ZnO₅: space group Pnma, 36 atoms in the primitive cell, 14.65 Å³ per atom, 7.35 g/cm³", "Neighbours: Ba has 11 O at 2.68 to 3.33 Å and 1 Zn at 3.23 Å. Sm1 and Sm2 have 7 O at 2.35 to 2.48 Å and 1 Zn at 2.87 to 3.10 Å. Zn has 5 O (1 at 1.99, 2 at 2.05 and 2 at 2.15 Å) and 2 Sm at 2.87 and 3.10 Å [ZnO₅ square pyramid]. O1 has 1 Zn at 1.99 Å, 2 Sm at 2.40 and 2.48 Å and 3 Ba (1 at 2.68 and 2 at 2.91 Å). O2 and O3 have 1 Zn at 2.05 to 2.15 Å, 3 Sm at 2.35 to 2.41 Å and 2 Ba at 2.91 to 3.33 Å. The shortest Sm–Sm distance is 3.40 Å, Ba–Sm 3.58 Å and Ba–Ba 3.98 Å.", "Formation energy: −2.808 eV per atom, from bcc Ba (space group Im-3m), rhombohedral Sm (space group R-3m), hcp Zn (space group P6_3/mmc) and O₂ molecules.", "Magnetism: no moments survive from a start with parallel spins. Sm's 4f moment is left out, since its 4f electrons are held in the core.", "Band gap (revPBE+D3): 3.10 eV, direct, at Γ."]}, "run_times": {"this_calculation": ["The learned potential PET-OMat, first guess at the structure, which DFT may not use (36 atoms): 8 s on 4 vCPUs (Intel Xeon).", "Our DFT code, revPBE+D3 single point (36 atoms, 16 k-points, spin-polarised): 33 s on 4 vCPUs (AMD EPYC).", "Our DFT code, revPBE+D3 single point (36 atoms, 105 k-points): 14 s on 16 vCPUs (AMD EPYC).", "Our DFT code, revPBE+D3 relaxation (36 atoms, 16 k-points, 8 steps): 1.7 min on 4 vCPUs (AMD EPYC).", "Our DFT code, revPBE+D3 single point with band energies (36 atoms, 16 k-points, bands at 58 k-points): 20 s on 16 vCPUs (AMD EPYC).", "Our DFT code, revPBE+D3 single point with band energies, 3 runs (36 atoms, 16 k-points): from 21 s (bands at 6 k-points) to 30 s (bands at 15 k-points) on 4 vCPUs (AMD EPYC), summing to 79 s.", "s-dftd3, D3 dispersion energies at several volumes (36 atoms): 1 s on 4 vCPUs (AMD EPYC).", "Together these used 24 vCPU-minutes."]}}